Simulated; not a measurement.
{"formula": "Li3Ce2NpS6", "space_group": "C2/m", "property": "effective masses", "method": {"name": "r²SCAN without spin–orbit coupling or phonons, as the bare bands' conductivity masses, averaged over each edge's carriers at 300 K", "program": "The DFT code and BoltzTraP2 26.3.1"}, "notes": ["A carrier's mass is the harmonic mean over directions.", "The distance to the next band is the least at one k-point, among the states within 0.1 eV of the edge.", "The masses are averaged over magnetic domains.", "The moments are held in their order, which a real crystal may have lost at 300 K. Another order, even of nearly the same energy, can halve or double a heavy mass.", "Values are capped at 50 mₑ. A heavier mass is only rough, and the interpolation's noise can make it far too light.", "In reality an actinide's 5f bands are much changed by spin–orbit coupling and by correlation, which are left out, so the figures for any edge that is made of them are only a rough guide.", "The remaining notes are on the crystal's structure and ground state.", "r²SCAN leaves the 4f electron of trivalent Ce at the Fermi level, which can make an insulator a metal. A partly filled 4f shell has several states in r²SCAN, and a calculation can end in one that is up to 0.1 eV per atom above the lowest.", "A partly filled 5f shell has several states in r²SCAN, and a calculation can end in one that is up to 0.1 eV per atom above the lowest, with another gap and another ranking of the magnetic orders.", "The ground state's moments on neptunium are the spins alone, without the orbital moments that spin–orbit coupling brings. The real moments on neptunium, and their order, may be quite different, or they may vanish.", "r²SCAN puts the filled 5f levels of neptunium too high and the empty ones too low, so the real gap may be much wider than r²SCAN's.", "r²SCAN can choose the wrong magnetic order, or give one to a crystal that really has none."], "caution": "Some of these results are doubtful; see the notes after them.", "structure": {"cell": {"a": 7.068, "b": 12.244, "c": 6.619, "beta": 110.8}, "sites": [["Li", "2a", 0, 0, 0], ["Li", "4g", 0, 0.3384, 0], ["Ce", "4h", 0, 0.1671, 0.5], ["Np", "2d", 0, 0.5, 0.5], ["S", "4i", 0.2553, 0, 0.7543], ["S", "8j", 0.2493, 0.3356, 0.755]], "relaxed_in": "r²SCAN", "starting_structure": "a calculated one from the Alexandria database"}, "values": {"electron_mass_mₑ": 0.73, "electron_masses_by_direction_mₑ": {"at 11° from [101]": 0.65, "along b": 0.72, "at 7° from [10−1]": 0.84}, "electron_density_of_states_mass_mₑ": 1.2, "effective_density_of_conduction_states_at_300_K_per_cm3": 3.2e+19, "distance_to_the_next_conduction_band_of_its_spin_eV": 0.0, "hole_mass_mₑ": "over 50", "hole_masses_by_direction_mₑ": {"along b": "over 50", "at 5° from the normal to the bc plane": "over 50", "at 5° from c": "over 50"}, "hole_density_of_states_mass_mₑ": 24, "effective_density_of_valence_states_at_300_K_per_cm3": 2.9e+21, "distance_to_the_next_valence_band_of_its_spin_eV": 0.02}, "ground_state": {"method": "r²SCAN", "program": "dft", "energy_above_hull_meV_per_atom": 35, "magnetic_order": "antiferromagnetic"}, "notes_on_the_results": {"notes": ["Holes: 150 mₑ along b, 280 at 5° from the normal to the bc plane and 1100 at 5° from c, with a harmonic mean of 260. Their density-of-states mass, with all bands and valleys, is 23.8 mₑ. At the edge's own wavevector, the next band of its spin lies 0.07 eV lower. Among the states within 0.1 eV of the edge, that vertical distance falls to about 0.02 eV.", "HSE06 puts a band edge in another valley, so the masses may differ from these.", "The gap of these bands, 0.65 eV, is well under HSE06's, 2.00, so their edges may be other states than the real ones, or have other shapes.", "The conduction band may be cerium's 4f, which r²SCAN misplaces.", "The magnetic cell is twice as large as the crystal's primitive cell. That folds the bands, so the next band can be the same one, brought from another wavevector."], "on_the_method": {"known_error": "We have no test on magnets or on bands as narrow as its holes', whose masses depend strongly on the functional, and whose real carriers often hop as small polarons."}}, "run_times": {"this_property": ["r²SCAN single point with band energies, 5 runs (24 atoms, 90 k-points, spin-polarised): from 84 s (bands at 62 k-points) to 7.0 min (bands at 320 k-points) on 16 vCPUs, summing to 22 min.", "BoltzTraP2, band interpolation and Boltzmann transport (24 atoms, 18 bands, 581 irreducible k-points): 15 s on 4 vCPUs (Intel Xeon).", "Together these used 6.0 vCPU-hours."]}}